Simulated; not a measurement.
{"material": "amorphous SiO₂/largely crystalline HfO₂ with an oxide layer of 50% B and 50% Lu", "family": "dipole layers between amorphous silica and largely crystalline hafnia", "design": {"dopant": "B", "codopant": "Lu", "share": 50}, "added_cations_1e14_per_cm2": {"B": 3.63, "Lu": 3.63}, "method": "Learned potentials made this structure. NEP89 quenched the two films, and PET-MAD relaxed them, and then, with every mass set to 25 u, melted the middle of the stack at 5000 K, held it at 3200 K for 4.5 ps, cooled it to 1400 K in 9 ps and then to 100 K, and relaxed it. r²SCAN at 500 eV (PAW, Γ point, dipole correction) then relaxed it for up to 12 steps, towards 0.12 eV/Å. Atoms tagged 0 stayed where the potentials put them, and those tagged 2 moved as one body. The undoped stacks' and crystalline oxides' values were calculated beforehand in the DFT code, with the same PAW files. A threshold shift is the vacuum step of a blank, which is the same stack with a layer of HfO₂, less this stack's.", "check_against_measurements": "This method missed its check: for six elements, differences between mean shifts were 0.32 V off, where 0.25 was allowed and predicting no change gives 0.44. That supports a large change's direction, and not its size. The other quantities are unchecked. No measured shift was compared for B. No measured shift was compared for Lu.", "limits": "There is no silicon channel, gate metal or fixed charge, and the layer was put at the interface by hand. The potentials have no explicit long-range electrostatics. PET-MAD's energies favour large dipoles more than r²SCAN's do, so it probably exaggerates differences between layers. The slab's free faces can set its gap. The melt's height is fixed by an assumed volume for each oxide, which the added thickness mostly repeats.", "note": "This is one small glass. Its step scatters from glass to glass by 0.6 to 1.2 V, depending on the layer, so only the mean of many is a prediction. A state's shares are as the DFT code divides it among the atoms, and another division would give other shares.", "zero_of_the_shifts": "The blank only adds HfO₂ to HfO₂, which should shift nothing, yet its vacuum step lies 0.26 ± 0.05 V from that of the stack with no layer, for an unknown cause. So the zero of these shifts is unsure by about that much, and those from the blank were mostly more negative than the measured ones. This layer's mean shift is negative from the blank and positive from the stack with no layer, so the calculation doesn't show which way it moves a threshold.", "threshold_shift_of_all_cells_V": {"mean": -0.141, "standard_error": 0.079, "cells": 125, "mean_from_the_stack_with_no_layer": 0.133}, "r2SCAN": {"vacuum_step_hafnia_less_silica_eV": -2.37, "slab_gap_eV": 4.087, "highest_filled_state_shares": {"Si": 0.03, "O": 0.93, "Hf": 0.0, "Lu": 0.04, "B": 0.01}, "lowest_empty_state_shares": {"Si": 0.0, "O": 0.4, "Hf": 0.6, "Lu": 0.0, "B": 0.0}, "threshold_shift_V": 0.676, "largest_force_left_eV_per_angstrom": 0.597, "dopants": {"B": {"effective_coordination_number": 2.89, "oxygen_bond_angstrom": 1.37, "share_of_its_oxygens_on_Si": 0.25, "share_of_its_oxygens_on_Hf": 0.58}, "Lu": {"effective_coordination_number": 5.37, "oxygen_bond_angstrom": 2.238, "share_of_its_oxygens_on_Si": 0.47, "share_of_its_oxygens_on_Hf": 0.53}}, "Si_O_Si_bridges": 42, "oxygens_on_one_Si": 12, "O_O_bonds": 0}, "structure_from_the_learned_potentials": {"cell_angstrom": [10.5, 10.5, 29.0], "elements": "Si O O O O O Si O O O O O Si Si O Si O O O Si O O O Si O Si Si Si O O Si Si O Si Si Si O O O Si Si O Si O O Si O O O O O Si O Si O O O O Si O Si O Si O O O O O O O O O O O O O O O Hf Hf O O O O O Hf Hf Hf Hf O O O O O O O Hf O Hf Hf O Hf O Hf Hf O O O O O Hf O O O O O O Hf O O O Hf O O Hf Hf O Hf O O Hf O Hf Hf O Hf O O O O O O Hf Hf Lu Lu Lu B B O Lu O O B O B O O O O O O O O", "tags": "11011111001111111000010010000111011000100000100000101010101000101110011111122212122121211121221121222221222111211212211212111112221221221112221111111111111111111111", "positions_angstrom": [[10.137, 2.779, 11.632], [0.004, 2.32, 13.095], [5.498, 1.942, 7.91], [5.09, 8.041, 12.189], [8.555, 3.279, 11.64], [3.549, 7.961, 10.036], [2.534, 6.826, 9.526], [8.313, 5.034, 16.202], [8.62, 5.064, 6.811], [3.021, 6.167, 8.117], [2.198, 0.342, 11.968], [5.978, 3.596, 12.794], [4.872, 8.62, 10.664], [4.458, 3.188, 13.176], [0.85, 3.831, 11.239], [3.582, 3.91, 16.004], [8.021, 7.916, 11.497], [2.45, 4.68, 5.908], [6.457, 4.384, 8.14], [3.416, 8.642, 6.372], [3.221, 0.674, 7.55], [8.265, 6.024, 9.338], [1.993, 8.897, 7.168], [6.089, 3.212, 7.088], [4.518, 5.209, 16.235], [8.752, 9.887, 7.433], [2.376, 6.126, 6.602], [6.188, 8.374, 7.923], [5.011, 3.895, 6.085], [3.544, 1.741, 9.994], [1.97, 4.793, 11.844], [3.625, 0.856, 11.352], [9.232, 0.253, 6.133], [8.305, 6.459, 10.914], [7.478, 4.133, 12.502], [0.744, 7.982, 7.694], [3.233, 3.182, 7.903], [9.786, 8.64, 7.605], [1.094, 7.536, 9.226], [7.53, 5.58, 7.927], [8.826, 3.444, 6.712], [0.48, 1.343, 7.751], [0.002, 1.269, 6.191], [3.533, 9.895, 5.341], [2.52, 5.709, 10.657], [3.462, 3.5, 6.304], [7.404, 2.807, 6.24], [4.726, 8.61, 7.305], [8.807, 0.345, 8.752], [3.287, 2.171, 5.397], [3.678, 7.289, 14.472], [3.953, 1.818, 8.452], [1.167, 9.133, 13.99], [2.821, 0.724, 5.944], [3.255, 4.148, 12.598], [9.991, 2.781, 5.784], [4.287, 1.747, 12.499], [9.069, 2.975, 8.254], [4.538, 8.458, 13.683], [6.768, 6.92, 7.504], [9.789, 1.638, 8.811], [0.836, 6.633, 6.764], [2.146, 10.357, 13.548], [7.237, 9.408, 7.259], [4.626, 10.187, 10.891], [10.223, 1.779, 10.344], [8.201, 4.381, 13.958], [3.229, 7.18, 5.691], [1.272, 0.677, 5.43], [7.228, 5.503, 11.694], [4.29, 3.069, 14.784], [6.043, 8.45, 9.55], [9.154, 3.421, 18.081], [9.302, 5.264, 19.923], [9.025, 1.739, 20.032], [10.164, 5.284, 23.61], [2.106, 5.29, 23.649], [7.675, 3.542, 21.841], [2.506, 1.621, 18.255], [0.958, 0.035, 23.229], [9.872, 6.989, 13.78], [10.201, 3.534, 21.652], [2.108, 8.784, 23.649], [2.055, 4.25, 15.578], [4.908, 5.296, 23.59], [0.001, 10.477, 19.61], [3.539, 8.789, 22.114], [10.412, 3.369, 19.593], [7.809, 1.766, 18.35], [1.192, 5.798, 12.945], [4.91, 1.796, 23.592], [1.092, 8.737, 19.836], [10.2, 7.036, 21.653], [4.949, 7.041, 21.632], [3.821, 1.906, 19.921], [1.061, 1.973, 16.951], [8.792, 5.292, 22.137], [1.401, 10.34, 18.088], [8.791, 1.792, 22.136], [0.959, 7.037, 23.231], [7.677, 7.044, 21.841], [6.2, 0.044, 23.224], [4.908, 8.793, 23.588], [5.274, 7.128, 19.376], [0.96, 3.536, 23.231], [2.42, 0.036, 21.831], [4.948, 3.539, 21.636], [3.884, 8.712, 20.0], [6.677, 7.035, 17.565], [3.657, 5.302, 19.761], [6.201, 3.543, 23.224], [4.207, 7.564, 17.673], [1.468, 8.24, 16.622], [7.348, 5.294, 23.654], [6.317, 1.793, 19.743], [2.423, 3.539, 21.834], [10.164, 8.792, 23.608], [2.547, 8.644, 18.313], [6.65, 3.441, 17.905], [2.11, 1.785, 23.648], [6.43, 8.743, 19.523], [6.201, 7.044, 23.221], [6.273, 5.318, 19.52], [1.797, 6.578, 18.892], [7.98, 8.879, 17.978], [7.93, 5.205, 18.124], [8.62, 9.205, 15.979], [3.54, 1.789, 22.117], [7.351, 1.795, 23.659], [7.673, 0.045, 21.842], [5.16, 3.486, 19.314], [7.348, 8.795, 23.654], [3.539, 5.291, 22.116], [5.256, 10.487, 19.453], [2.42, 7.039, 21.829], [8.791, 8.795, 22.135], [9.059, 8.797, 19.936], [6.7, 0.09, 17.878], [1.614, 4.26, 19.056], [4.948, 0.042, 21.635], [10.168, 1.786, 23.605], [10.199, 0.032, 21.65], [10.36, 7.132, 19.587], [5.339, 6.938, 15.967], [0.524, 2.72, 15.047], [0.499, 10.284, 16.145], [7.873, 8.096, 13.585], [2.37, 5.371, 19.198], [8.614, 10.359, 15.054], [9.809, 6.054, 11.51], [1.498, 7.205, 14.781], [5.833, 8.523, 14.657], [3.689, 9.811, 13.712], [10.363, 6.304, 12.716], [3.803, 3.114, 17.501], [7.794, 5.214, 14.98], [9.245, 0.083, 18.064], [3.81, 10.477, 18.068], [9.155, 7.067, 18.028], [8.149, 10.126, 13.838], [9.331, 0.969, 15.474], [6.911, 6.25, 14.749], [1.101, 1.716, 19.778], [1.783, 0.956, 14.682]]}, "structure_after_r2SCAN": {"cell_angstrom": [10.5, 10.5, 29.0], "elements": "Si O O O O O Si O O O O O Si Si O Si O O O Si O O O Si O Si Si Si O O Si Si O Si Si Si O O O Si Si O Si O O Si O O O O O Si O Si O O O O Si O Si O Si O O O O O O O O O O O O O O O Hf Hf O O O O O Hf Hf Hf Hf O O O O O O O Hf O Hf Hf O Hf O Hf Hf O O O O O Hf O O O O O O Hf O O O Hf O O Hf Hf O Hf O O Hf O Hf Hf O Hf O O O O O O Hf Hf Lu Lu Lu B B O Lu O O B O B O O O O O O O O", "tags": "11011111001111111000010010000111011000100000100000101010101000101110011111122212122121211121221121222221222111211212211212111112221221221112221111111111111111111111", "positions_angstrom": [[10.315, 2.701, 11.581], [0.174, 2.393, 13.106], [5.498, 1.942, 7.91], [5.128, 8.036, 12.062], [8.754, 3.228, 11.444], [3.517, 8.002, 9.981], [2.532, 6.833, 9.502], [9.136, 4.925, 15.761], [8.62, 5.064, 6.811], [3.021, 6.167, 8.117], [2.35, 0.223, 11.984], [6.145, 3.482, 12.456], [4.881, 8.6, 10.56], [4.677, 3.065, 12.943], [1.068, 3.658, 11.087], [3.952, 3.809, 15.76], [8.306, 7.898, 11.407], [2.45, 4.68, 5.908], [6.457, 4.384, 8.14], [3.416, 8.642, 6.372], [3.221, 0.674, 7.55], [8.368, 6.016, 9.272], [1.993, 8.897, 7.168], [6.089, 3.212, 7.088], [4.951, 5.067, 15.905], [8.752, 9.887, 7.433], [2.376, 6.126, 6.602], [6.188, 8.374, 7.923], [5.011, 3.895, 6.085], [3.508, 1.759, 9.986], [2.152, 4.641, 11.7], [3.701, 0.793, 11.256], [9.232, 0.253, 6.133], [8.505, 6.428, 10.834], [7.644, 4.045, 12.28], [0.744, 7.982, 7.694], [3.233, 3.182, 7.903], [9.786, 8.64, 7.605], [1.079, 7.515, 9.229], [7.53, 5.58, 7.927], [8.826, 3.444, 6.712], [0.48, 1.343, 7.751], [0.002, 1.269, 6.191], [3.533, 9.895, 5.341], [2.625, 5.7, 10.618], [3.462, 3.5, 6.304], [7.404, 2.807, 6.24], [4.726, 8.61, 7.305], [8.807, 0.345, 8.752], [3.287, 2.171, 5.397], [4.017, 7.193, 14.351], [3.953, 1.818, 8.452], [1.511, 8.917, 13.91], [2.821, 0.724, 5.944], [3.47, 4.024, 12.401], [9.991, 2.781, 5.784], [4.473, 1.59, 12.392], [9.069, 2.975, 8.254], [4.783, 8.435, 13.591], [6.768, 6.92, 7.504], [9.789, 1.638, 8.811], [0.836, 6.633, 6.764], [2.385, 10.248, 13.548], [7.237, 9.408, 7.259], [4.695, 10.179, 10.696], [10.332, 1.657, 10.328], [8.333, 4.148, 13.748], [3.229, 7.18, 5.691], [1.272, 0.677, 5.43], [7.419, 5.487, 11.614], [4.558, 2.926, 14.543], [6.097, 8.372, 9.539], [9.745, 3.184, 17.516], [10.017, 4.95, 19.405], [9.75, 1.432, 19.458], [10.918, 4.958, 23.139], [2.861, 4.964, 23.178], [8.429, 3.216, 21.37], [3.173, 1.383, 17.941], [1.713, -0.292, 22.758], [10.174, 6.91, 13.639], [10.956, 3.208, 21.181], [2.862, 8.457, 23.178], [2.399, 4.191, 15.439], [5.663, 4.97, 23.12], [0.708, 10.226, 19.17], [4.294, 8.462, 21.643], [11.158, 3.001, 18.958], [8.504, 1.472, 17.712], [1.359, 5.555, 12.852], [5.664, 1.469, 23.121], [1.782, 8.508, 19.373], [10.955, 6.71, 21.182], [5.704, 6.714, 21.161], [4.567, 1.581, 19.471], [1.442, 2.202, 17.187], [9.546, 4.966, 21.666], [2.034, 10.2, 17.519], [9.546, 1.466, 21.665], [1.714, 6.71, 22.76], [8.431, 6.718, 21.37], [6.954, -0.282, 22.753], [5.663, 8.467, 23.117], [5.923, 6.824, 18.972], [1.715, 3.209, 22.76], [3.175, -0.29, 21.36], [5.703, 3.213, 21.165], [4.548, 8.425, 19.557], [7.258, 6.749, 17.224], [4.434, 5.094, 19.321], [6.956, 3.217, 22.753], [4.84, 7.397, 17.288], [1.774, 7.915, 16.449], [8.103, 4.967, 23.183], [7.033, 1.524, 19.2], [3.178, 3.213, 21.363], [10.918, 8.466, 23.137], [3.194, 8.464, 17.884], [7.274, 3.181, 17.365], [2.865, 1.459, 23.178], [7.096, 8.456, 19.192], [6.956, 6.717, 22.75], [6.995, 5.008, 19.109], [2.556, 6.364, 18.464], [8.551, 8.522, 17.712], [8.614, 4.941, 17.71], [9.046, 9.046, 15.573], [4.295, 1.462, 21.646], [8.106, 1.469, 23.188], [8.428, -0.281, 21.371], [5.894, 3.216, 18.848], [8.103, 8.469, 23.184], [4.294, 4.965, 21.645], [5.943, 10.239, 19.002], [3.175, 6.713, 21.358], [9.546, 8.468, 21.664], [9.762, 8.442, 19.533], [7.339, -0.255, 17.455], [2.322, 4.101, 18.92], [5.702, -0.284, 21.164], [10.923, 1.459, 23.134], [10.954, -0.294, 21.179], [11.082, 6.827, 19.103], [5.844, 6.757, 15.633], [0.64, 2.683, 15.141], [0.714, 9.799, 15.867], [8.271, 8.18, 13.475], [3.106, 5.18, 18.865], [8.822, 10.379, 14.944], [10.0, 5.931, 11.4], [1.865, 6.878, 14.622], [6.181, 8.436, 14.418], [3.947, 9.795, 13.792], [10.582, 6.166, 12.593], [4.308, 2.961, 17.176], [8.33, 5.118, 14.692], [9.904, -0.386, 17.68], [4.453, 10.222, 17.655], [9.782, 6.795, 17.605], [8.397, 10.313, 13.706], [9.361, 0.99, 15.649], [7.502, 6.216, 14.555], [1.89, 1.373, 19.541], [1.848, 0.799, 14.689]]}, "run_times": ["melt and quench of 2 cells with the learned potential PET-MAD, 64 runs (164 atoms): 3,859 to 5,714 s each on 4 vCPUs (AMD EPYC, Intel Xeon).", "r²SCAN relaxation, 127 runs (164 atoms): 118 to 786 s each on 16 vCPUs (AMD EPYC, Intel Xeon).", "HSE06 single point, 4 runs (164 atoms): 453 to 815 s each on 16 vCPUs (AMD EPYC, Intel Xeon)."]}